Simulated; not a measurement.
{"formula": "YAuSnTe3", "space_group": "Cmcm", "property": "Bader charges", "method": {"name": "r²SCAN+rVV10, with Bader's analysis of the density", "program": "our DFT code", "known_error": "In our tests on over 100 crystals, our DFT code's and VASP's mean charges of an element differed by 0.01 e in the median, and by about 0.3 e at most, in perchlorates, where our DFT code's match a calculation with all the electrons."}, "notes": ["Sites are numbered by element in the order of the structure's list, and are given only where an element's atoms differ by 0.05 e or more.", "A Bader charge is not an oxidation state: in a salt it's usually smaller, and in an alloy it also counts how the atoms share the space.", "Our own script averages the atoms' charges, and gives any maximum of the density on a bond between two like atoms of a non-metal or metalloid to those atoms.", "Electrons between the atoms, as in an electride, count as an atom's unless the density has a maximum there.", "The values leave out spin–orbit coupling."], "caution": "The crystal's structure or ground state is in some doubt; see the notes after the results.", "structure": {"cell": {"a": 4.255, "b": 14.623, "c": 11.077}, "sites": [["Y", "4a", 0, 0, 0], ["Au", "4c", 0, 0.4718, 0.25], ["Sn", "4c", 0, 0.7773, 0.25], ["Te", "4c", 0, 0.0961, 0.25], ["Te", "8f", 0, 0.3517, 0.0569]], "relaxed_in": "r²SCAN+rVV10", "starting_structure": "a calculated one from the Open Quantum Materials Database"}, "values": {"mean_charges_e": {"Y": 1.83, "Au": -0.5, "Sn": 0.8, "Te": -0.71}, "charges_of_unlike_sites_e": {"Te1": -0.63, "Te2": -0.75}, "mean_basin_volumes_Å3": {"Y": 16.1, "Au": 24.9, "Sn": 25.3, "Te": 35.3}}, "ground_state": {"method": "r²SCAN+rVV10", "program": "our DFT code", "energy_above_hull_meV_per_atom": 67, "magnetic_order": "none"}, "notes_on_the_results": {"notes": ["The remaining notes are on the crystal's structure and ground state.", "The ground state's bands, in r²SCAN+rVV10, touch or overlap only slightly, and that functional can close a real gap."]}, "run_times": {"this_property": ["Our DFT code, r²SCAN+rVV10 single point with Bader charges (12 atoms, 288 k-points): 14 s on 16 vCPUs (AMD EPYC)."]}}